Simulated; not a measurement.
{"material": "amorphous Al₅₉Hf₂₆Si₁₅ oxynitride with 32% N", "nominal_atomic_percent": {"Al": 23.89, "Hf": 10.53, "N": 19.04, "O": 40.47, "Si": 6.07}, "how_its_cells_were_made": "The learned potential PET-MAD-S 1.6 cooled 6 melts of about 100 atoms (starting temperature 3900 to 4500 K) at 86 to 99 K/ps, with its pressure corrected to DFT's, to 45% of their starting temperature, and then to 300 K in a few ps. VASP, in r²SCAN+rVV10 without spin, then relaxed each glass's atoms and volume at 0 K. Springs kept the hot anions from pairing. So fast a quench leaves more disorder than a real glass has, and the composition may really crystallise or unmix.", "cell": "Number 6 of 6. One cell's values scatter about the glass's.", "atoms_in_the_cell": {"Al": 25, "Hf": 10, "N": 19, "O": 41, "Si": 6}, "structure": {"method": "A learned potential's quench, last relaxed in r²SCAN+rVV10 by our DFT code.", "cubic_cell_side_angstrom": 10.461, "positions_angstrom": {"Al": [[2.78, 6.37, 5.49], [6.89, 8.31, 1.33], [6.45, 3.28, 6.99], [4.79, 0.79, 6.78], [3.26, 4.85, 0.31], [4.93, 8.19, 4.0], [4.66, 3.24, 2.76], [4.27, 7.54, 1.05], [5.62, 5.5, 5.27], [7.11, 10.2, 5.55], [7.11, 2.01, 4.14], [0.93, 9.81, 1.56], [8.66, 9.8, 2.94], [3.27, 3.58, 4.89], [8.26, 4.54, 4.21], [2.3, 9.41, 5.27], [9.6, 6.32, 6.27], [7.36, 3.5, 9.73], [4.26, 2.35, 9.31], [9.06, 6.61, 2.06], [4.38, 0.67, 4.17], [8.42, 1.05, 8.31], [1.92, 2.51, 1.72], [10.04, 1.6, 3.97], [0.67, 4.69, 3.78]], "Hf": [[6.31, 1.15, 0.8], [1.45, 1.3, 6.83], [9.48, 3.61, 1.58], [6.74, 9.17, 8.73], [9.83, 9.14, 7.36], [1.76, 7.2, 8.44], [9.55, 3.6, 6.94], [3.66, 9.61, 9.38], [8.48, 6.54, 9.06], [5.21, 6.03, 8.71]], "N": [[3.56, 4.09, 9.04], [7.94, 2.82, 8.03], [3.41, 3.53, 1.54], [3.48, 9.44, 3.8], [7.99, 10.2, 7.09], [10.34, 7.05, 7.74], [0.73, 3.17, 0.48], [10.28, 0.78, 8.14], [3.07, 9.05, 0.89], [8.41, 7.98, 3.09], [5.64, 8.61, 10.38], [0.22, 5.63, 2.25], [0.79, 3.94, 8.14], [1.49, 9.15, 8.79], [2.51, 1.1, 8.73], [6.42, 8.66, 4.91], [5.82, 1.03, 5.24], [1.56, 5.86, 10.22], [9.87, 4.91, 5.1]], "O": [[3.53, 2.2, 3.9], [2.86, 6.61, 1.92], [2.68, 5.62, 7.08], [0.77, 10.12, 5.79], [5.12, 2.25, 7.64], [0.36, 0.27, 0.25], [2.69, 3.08, 6.47], [4.56, 0.81, 10.23], [8.92, 7.84, 5.69], [8.1, 2.6, 0.61], [8.74, 2.76, 3.43], [8.22, 5.06, 2.51], [4.59, 6.01, 0.18], [7.35, 0.5, 9.61], [8.74, 8.59, 9.01], [7.21, 6.04, 4.72], [2.2, 0.71, 2.07], [5.47, 7.72, 2.39], [0.73, 2.91, 3.13], [7.46, 10.04, 1.7], [10.41, 2.18, 5.64], [5.58, 4.86, 6.9], [8.11, 7.12, 0.63], [8.56, 5.3, 7.29], [8.24, 0.51, 4.29], [10.28, 0.08, 2.9], [2.03, 7.83, 5.9], [5.05, 9.89, 7.8], [3.8, 7.57, 8.57], [6.22, 2.45, 2.66], [3.23, 0.4, 5.97], [2.25, 4.98, 4.52], [6.73, 7.23, 8.06], [6.91, 5.16, 9.45], [7.31, 3.4, 5.35], [4.83, 4.25, 4.3], [4.42, 6.77, 5.0], [4.86, 0.42, 2.36], [5.79, 2.86, 10.19], [9.43, 4.85, 10.08], [0.54, 8.07, 1.48]], "Si": [[0.56, 4.4, 9.83], [3.46, 10.08, 2.12], [2.46, 4.13, 7.77], [1.33, 6.62, 1.39], [1.03, 0.3, 9.27], [7.71, 7.66, 4.58]]}}, "density": {"method": "The volume that VASP's r²SCAN+rVV10 gave after the learned potential's quench.", "known_error": "It was 4% from the measured density (root mean square) in 45 oxide glasses and dense films.", "g_per_cm3": 5.15}, "thermal_conductivity": {"method": "Calculated by the harmonic theory of Allen and Feldman, in r²SCAN+rVV10 without spin, by our plane-wave PAW DFT code. That relaxed the cell's atoms again at its volume, to 0.003 eV/Å, and found its force constants by perturbation theory, at 500 eV and Γ. They were interpolated to 4×4×4 wavevectors, with the long-ranged forces of the Born charges. A mode's diffusivity sums its couplings to the others by the heat flux, and we gave that sum's delta function a Gaussian's standard deviation of 1.5 meV, which is four spacings of the lower half of the modes. The modes have Bose–Einstein statistics, and the structure is frozen at every temperature. Anharmonicity, the long free paths of sound waves, any electrons' heat and a film's interfaces are left out.", "known_error": "It usually reads low, and it failed its check on films. For about 55 bulk oxide glasses at room temperature, it gave a median 0.8 of the measured value, and 0.65 to 1.1 for eight in ten. About a quarter of those were measured as diffusivities, which we multiplied by our own heat capacities. For 19 oxide and nitride films the median was 0.8 too, but that range was 0.5 to 1.6, and it predicted the changes between one laboratory's films no better than assuming none. In–Zn and In–Ga–Zn oxides read 0.45 to 0.75, and no oxide of Hf or Zr could be checked. Other temperatures are nearly unchecked, and the cold values can be much lower still, as Si₃N₄'s was at 100 K.", "at_300_k_w_per_m_k": 1.04, "along_x_y_and_z_at_300_k_w_per_m_k": [1.09, 1.15, 0.897], "by_temperature_w_per_m_k": {"100 K": 0.403, "150 K": 0.632, "200 K": 0.811, "250 K": 0.945, "300 K": 1.04, "400 K": 1.17, "500 K": 1.25, "600 K": 1.29}}, "dielectric_response": {"method": "Perturbation theory in r²SCAN+rVV10 by our DFT code, on a shifted 2×2×2 mesh, with the ions' part from the harmonic modes at Γ. One soft mode can dominate that part in a cell.", "known_error": "These weren't themselves checked against measurements. In 356 oxide cells both constants were a median 2% above those of a method in VASP, whose static constant erred by about 25% against measured oxides. That one was 1.6 to 1.8 times too high for five of nine films with much La or Zr, and only 0.4 to 0.6 of the four highest measured constants, those of Nb₂O₅, SrTa₂O₆, LaLuO₃ and a bismuth borate.", "electronic_dielectric_constant": 3.83, "static_dielectric_constant": 13.4, "mean_born_charges_e": {"Al": 2.83, "Hf": 4.62, "N": -2.5, "O": -2.14, "Si": 3.05}}, "run_times": ["r²SCAN+rVV10 relaxation, perturbation theory with a field and Allen–Feldman sums in our DFT code (101 atoms): 506 s on 16 vCPUs (AMD EPYC)."]}